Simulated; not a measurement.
{"formula": "BaSr2Au", "space_group": "R3m", "property": "relaxed structure and formation energy", "method": {"name": "r²SCAN", "program": "our DFT code", "known_error": "On alloys and other crystals with few anions or none in our tests, it missed measured formation enthalpies by 0.05 eV per atom and volumes by 1.5% on average. Its competing phases and elements may have used any of our builds. Put on one zero, their energies agreed within 0.13 meV per atom in nine of ten, but about one magnetic run in fifty ended in another state."}, "notes": ["A learned potential took the relaxation's first steps, and DFT finished it. No distortion of lower symmetry was looked for, except any that an order of spins or orbitals brings, so the crystal may be unstable against one.", "The values with spin–orbit coupling rest on a further run, with no atom moved and the spins started along c. All the others leave it out. In our tests on six compounds, our DFT code and VASP differed by 0.01 eV per atom on average in the coupling's effect on the formation energy.", "The hull is built from a list of measured and predicted phases of these elements, in the same method. Most of those were relaxed by a learned potential and then loosely by DFT, which in a few left the potential's cell as it was.", "In our tests the cohesive energies of 22 transition metals missed by 0.4 eV per atom on average, and a compound carries its elements' errors in proportion.", "A label such as Sr1 counts that element's sites, in the structure's order.", "The formation energy is relative to bcc Ba, fcc Sr (ferromagnetic in r²SCAN, unlike the real metal; the moments lower that metal by about 8 meV per Sr atom) and fcc Au.", "r²SCAN can give a metal moments that are too large, or that the real one lacks, and can choose the wrong order."], "caution": "Some of these results are doubtful; see the notes after them.", "structure": {"cell": {"a": 4.542, "c": 32.578}, "sites": [["Ba", "3a", 0, 0, 0], ["Sr", "3a", 0, 0, 0.2197], ["Sr", "3a", 0, 0, 0.4485], ["Au", "3a", 0, 0, 0.8342]], "relaxed_in": "r²SCAN", "before_relaxation": {"source": "a calculated one from the Alexandria database", "space_group": "R3m", "cell": {"a": 4.512, "c": 32.511}, "sites": [["Ba", "3a", 0, 0, 0], ["Sr", "3a", 0, 0, 0.2211], ["Sr", "3a", 0, 0, 0.4465], ["Au", "3a", 0, 0, 0.834]]}}, "values": {"formation_energy_eV_per_atom": -0.427, "energy_above_hull_meV_per_atom": 23, "cohesive_energy_eV_per_atom": 2.69, "band_gap_eV": 0.0, "states_at_fermi_level_per_eV_per_atom": 0.12, "unenhanced_sommerfeld_coefficient_mJ_per_K2_per_mol_of_atoms": 0.28, "density_g_per_cm3": 4.36, "volume_Å3_per_atom": 48.5, "magnetic_order": "antiferromagnetic", "kind_of_order_is_decided_in_this_method": true, "net_moment_μB_per_formula_unit": 0.0, "band_gap_with_spin_orbit_eV": 0.0, "dimensions_of_bonding": 3, "is_polar": true, "nearest_neighbours_Å": {"Sr–Au": 3.12, "Ba–Sr": 4.54}, "neighbours": {"Ba": "6 Sr (3 at 4.54 and 3 at 4.58 Å) and 6 Ba at 4.54 Å [anticuboctahedron]", "Sr1": "3 Au at 3.12 Å, 9 Sr (3 at 4.30 and 6 at 4.54 Å) and 3 Ba at 4.54 Å", "Sr2": "3 Au at 3.13 Å, 9 Sr (3 at 4.30 and 6 at 4.54 Å) and 3 Ba at 4.58 Å", "Au": "6 Sr (3 at 3.12 and 3 at 3.13 Å) [octahedron, angles 87 to 93°]"}, "lowest_mixture_of_other_formulas": [{"formula": "Sr7Au3", "space_group": "Pnma", "share_of_atoms": 0.688, "formation_energy_eV_per_atom": -0.539, "structure_is_by_analogy": true}, {"formula": "Ba3Au", "space_group": "P6_322", "share_of_atoms": 0.174, "formation_energy_eV_per_atom": -0.436, "structure_is_from": "our own calculations"}, {"formula": "Ba13Sr2", "space_group": "P-1", "share_of_atoms": 0.138, "formation_energy_eV_per_atom": -0.022, "structure_is_from": "Alexandria"}], "energy_above_that_mixture_meV_per_atom": 23}, "notes_on_the_results": {"notes": ["The states at the Fermi level are averaged over about 0.1 eV. Its bands overlap so little that this average may be what gives it most of them, so they and the Sommerfeld coefficient are only rough.", "The Sr₇Au₃ in the mixture lies 2 meV per atom below a measured form, which is in space group P6_3mc (COD 1510514).", "Another structure of this formula, one from Alexandria in space group Cmcm, lies 9 meV per atom above the crystal.", "Any gap is under 0.05 eV, as the valence and conduction bands touch or nearly do. They are at most 0.02 eV apart.", "With spin–orbit coupling any gap is at most 0.02 eV. Spin–orbit coupling's change in the states at the Fermi level is so large that it may come from a sharp peak in the density of states, and is then unreliable."]}, "run_times": {"relaxation_and_ground_state": ["The learned potential PET-MAD, first guess at the structure, which DFT may not use (4 atoms): 10 s on 4 vCPUs (AMD EPYC).", "Our DFT code, r²SCAN single point, 6 runs: from 11 s (4 atoms, 242 k-points, light settings) to 82 s (8 atoms, 121 k-points, spin-polarised, light settings) on 4 vCPUs (Intel Xeon), summing to 3.6 min.", "Our DFT code, r²SCAN single point, 2 runs (8 atoms, 128 k-points, spin-polarised, light settings): 37 to 42 s each on 16 vCPUs (Intel Xeon).", "Our DFT code, r²SCAN relaxation (4 atoms, 256 k-points, 5 steps): 35 s on 4 vCPUs (Intel Xeon).", "Our DFT code, r²SCAN relaxation, 3 runs: from 18 s (8 atoms, 49 k-points, spin-polarised, 5 steps) to 25 s (8 atoms, 121 k-points, spin-polarised, 3 steps) on 16 vCPUs (Intel Xeon), summing to 67 s.", "Our DFT code, r²SCAN single point with band energies, 3 runs (8 atoms, 121 k-points, spin-polarised): from 17 s (bands at 60 k-points) to 26 s (bands at 38 k-points) on 16 vCPUs, summing to 69 s.", "Our DFT code, r²SCAN single point with density of states (8 atoms, 49 k-points, 392-point k-mesh for the density of states, spin-polarised): 2.2 min on 16 vCPUs (Intel Xeon).", "Our DFT code, r²SCAN+SOC single point with density of states (8 atoms, 49 k-points, 392-point k-mesh for the density of states): 6.2 min on 16 vCPUs (Intel Xeon).", "Our DFT code, r²SCAN+SOC single point with band energies (8 atoms, 49 k-points, bands at 9 k-points): 40 s on 16 vCPUs (Intel Xeon).", "Together these used 3.7 vCPU-hours."]}}